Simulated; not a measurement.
{"formula": "Li2O", "space_group": "Pnma", "property": "lattice thermal conductivity", "of": {"temperature_K": 300}, "method": {"name": "the phonons' Boltzmann equation with three-phonon, four-phonon and isotope scattering, and wave-like tunnelling between branches, on forces from r²SCAN", "program": "The DFT code, phono3py 4.13 and FourPhonon 1.3, with our own scripts for the force constants", "known_error": "In our test of r²SCAN near 300 K on 7 crystals with such strongly damped phonons, it was typically a factor of 1.4 from the measured value, and mostly too low."}, "notes": ["The conductivity is a mean over directions, for the perfect lattice as it is at 0 K, whether or not that survives to this temperature.", "The force constants were fitted to the forces in 118 randomly displaced supercells, with Born charges found by perturbation theory with r²SCAN.", "The strongest bonds set the cubic forces' share, which says little of a loosely held atom.", "The carriers' medians are weighted by the heat that each mode carries, and that of the free path needn't be the product of the other two. These medians follow whichever modes still carry the heat, so more scattering can raise them.", "Branches are counted from the lowest at each wavevector.", "The phonons' mesh has 637 wavevectors, and a listed mode's share of the heat is that of all its equivalent wavevectors together. The modes nearest Γ also stand for the longer waves that the mesh misses, so their shares, and those of the lowest frequencies, depend on the mesh. The four-phonon rates are sampled at random, so the lifetime and share of a mode that is scattered mostly that way can be far off.", "Tunnelling between branches is in the conductivity, and is left out of the shares of the heat and of the medians. Tunnelling isn't calculated again for any figure in grains, with one isotope or without four-phonon scattering.", "The grains' walls are taken to scatter every phonon.", "Wavevectors q are in the reciprocal axes of the conventional cell.", "The remaining notes are on the crystal's structure and ground state.", "The gap in r²SCAN is typically 20 to 30% too narrow, by our tests."], "caution": "Some of these results are doubtful; see the notes after them.", "values": {"conductivity_W_per_m_K": 4.0, "conductivity_by_axis_W_per_m_K": {"a": 4.1, "b": 4.0, "c": 3.7}, "isotopically_pure_conductivity_W_per_m_K": 4.0, "conductivity_in_100_nm_grains_W_per_m_K": 3.7, "lattice_thermal_diffusivity_mm2_per_s": 1.0, "isochoric_heat_capacity_MJ_per_m3_K": 3.89, "heat_carriers": {"median_free_path_nm": 3.5, "median_speed_km_per_s": 4.5, "median_lifetime_ps": 0.74, "percent_of_heat_capacity_that_carries_half_the_heat": 1.5}, "frequency_below_which_heat_is_carried_cm-1": {"50%": 129, "90%": 404}, "percent_of_heat_by_frequency_cm-1": {"0 to 100": 36, "100 to 200": 31, "200 to 300": 11, "300 to 400": 11, "400 to 500": 5, "500 to 600": 3, "over 600": 2}, "percent_of_heat_by_branch": {"1": 17, "2": 21, "3": 24, "4": 4, "5": 4, "6": 2, "7 to 36": 28}, "modes_that_carry_the_most_heat": [{"branch": 3, "at": "q = (0, 1/13, 0)", "equivalent_wavevectors": 2, "frequency_cm-1": 71, "speed_km_per_s": 8.2, "lifetime_ps": 6.3, "percent_of_heat": 3.8}, {"branch": 3, "at": "q = (1/7, 0, 0)", "equivalent_wavevectors": 2, "frequency_cm-1": 90, "speed_km_per_s": 9.4, "lifetime_ps": 3.1, "percent_of_heat": 2.9}, {"branch": 3, "at": "q = (0, 0, 1/7)", "equivalent_wavevectors": 2, "frequency_cm-1": 67, "speed_km_per_s": 7.9, "lifetime_ps": 5.1, "percent_of_heat": 2.8}, {"branch": 3, "at": "q = (1/7, 0, 1/7)", "equivalent_wavevectors": 4, "frequency_cm-1": 107, "speed_km_per_s": 8.2, "lifetime_ps": 2.3, "percent_of_heat": 2.6}, {"branch": 2, "at": "q = (0, 1/13, 1/7)", "equivalent_wavevectors": 4, "frequency_cm-1": 63, "speed_km_per_s": 5.4, "lifetime_ps": 5.2, "percent_of_heat": 2.3}, {"branch": 2, "at": "q = (1/7, 1/13, 1/7)", "equivalent_wavevectors": 8, "frequency_cm-1": 80, "speed_km_per_s": 5.2, "lifetime_ps": 2.8, "percent_of_heat": 2.2}, {"branch": 2, "at": "q = (1/7, 1/13, 0)", "equivalent_wavevectors": 4, "frequency_cm-1": 73, "speed_km_per_s": 5.4, "lifetime_ps": 4.4, "percent_of_heat": 2.1}, {"branch": 3, "at": "q = (1/7, 1/13, 0)", "equivalent_wavevectors": 4, "frequency_cm-1": 111, "speed_km_per_s": 8.7, "lifetime_ps": 1.6, "percent_of_heat": 1.9}], "heat_capacity_weighted_anharmonic_linewidth_percent_of_frequency": 7.0, "cubic_forces_at_classical_thermal_displacements_percent_of_harmonic": 17, "four_phonon_percent_of_heat_carrying_phonons_scattering": 18, "tunnelling_percent_of_conductivity": 30}, "structure": {"cell": {"a": 5.054, "b": 3.089, "c": 5.813}, "sites": [["Li", "4c", 0.011, 0.25, 0.159], ["Li", "4c", 0.141, 0.25, 0.5799], ["O", "4c", 0.2541, 0.25, 0.9005]], "relaxed_in": "r²SCAN", "starting_structure": "a calculated one from the Materials Cloud three-dimensional crystals database, as copied in the data set Massive Atomic Diversity"}, "ground_state": {"method": "r²SCAN", "program": "dft", "energy_above_hull_meV_per_atom": 89, "magnetic_order": "none"}, "notes_on_the_results": {"notes": ["The conductivity would be 18% higher without four-phonon scattering, and unchanged in the relaxation-time approximation.", "Our own correction for the longest sound waves, which phono3py's mesh samples poorly, gives 9% of the conductivity.", "At 300 K its phonons are strongly damped. Heat then also shifts their frequencies, which is left out, and can change the value by a third or more.", "A separate calculation of its harmonic spectrum, by frozen waves, found no imaginary mode at its own wavevectors.", "The remaining notes are on the crystal's structure and ground state.", "The crystal lies 89 meV per atom above another structure of this formula, a measured one (COD 4121514) in space group Fm-3m."]}, "run_times": {"this_property": ["Drawing of randomly displaced supercells: 3 s on 4 vCPUs (AMD EPYC).", "r²SCAN single point, 102 runs: from 3 s (36 atoms, 2×2×2 k-mesh) to 15 s (48 atoms, 12 k-points) on 4 vCPUs, summing to 14 min.", "r²SCAN single point, 20 runs (60 atoms): from 4 s (12 k-points) to 9 s (24 k-points) on 16 vCPUs (AMD EPYC), summing to 2.0 min.", "r²SCAN DFPT permittivity and Born charges with their ground state (12 atoms, 108 k-points, 108-point k-mesh for the density and further k-points of its own for the field's response): 3 s on 16 vCPUs (AMD EPYC).", "phono3py and FourPhonon, phonon Boltzmann transport with three-phonon scattering and randomly sampled four-phonon processes, after a fit of force constants to given forces (12 atoms, 637 three-phonon q-points): 3.8 min on 16 vCPUs (Intel Xeon).", "Together these used 2.5 vCPU-hours."]}}